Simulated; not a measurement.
{"formula": "NaPbFeO4", "space_group": "Pmc2_1", "property": "electric field gradients and quadrupole couplings", "method": {"name": "r²SCAN+U (U = 2.5 eV on Fe)", "program": "dft", "known_error": "In our tests on 74 crystals, none a known magnet or with a U, 83 quadrupole couplings lay typically 10% from the measured ones, but small ones can be far off, and in four salts with nearly degenerate d orbitals Fe's Mössbauer splittings were mostly 1.6 to 3 times too large."}, "notes": ["The gradients are for atoms at rest. Vzz is the tensor's principal value of largest size. A coupling is the size of eQVzz/h, for the isotope's tabulated quadrupole moment Q (Stone, IAEA, INDC(NDS)-0833, 2021). A site's number counts its element's sites in the structure's order.", "Spin–orbit coupling is left out, which can move the gradients at and beside Pb. In our tests it moved some heavy elements' by next to nothing, and Bi's in Bi₂Se₃ by over half.", "We haven't compared a gradient at Pb1 and Pb2 with measurement, so the known error doesn't cover it.", "The gradients are those of the magnetic state, whose order, uneven filling of the orbitals or slight distortion can give a site a gradient or an asymmetry that the structure's symmetry forbids. Where it makes a site's atoms differ, the largest is given. An NQR line leaves out the hyperfine field of that order, which would split it.", "The remaining notes are on the crystal's structure and ground state.", "In our tests on oxides, the gap in r²SCAN with a U missed measured ones by 0.5 eV on average, and was about as often too wide as too narrow.", "r²SCAN+U can choose the wrong magnetic order, or give one to a crystal that really has none."], "caution": "Some of these results are doubtful; see the notes after them.", "values": {"sites": {"Na1": {"Vzz_1e21_V_per_m2": 0.58, "asymmetry": 0.07, "Vzz_axis": "at 77° to its shortest bond (to O)", "isotope": "23Na", "quadrupole_coupling_size_MHz": 1.45, "highest_NQR_line_MHz": 0.728}, "Na2": {"Vzz_1e21_V_per_m2": 0.6, "asymmetry": 0.36, "Vzz_axis": "along b", "isotope": "23Na", "quadrupole_coupling_size_MHz": 1.51, "highest_NQR_line_MHz": 0.772}, "Pb1": {"Vzz_1e21_V_per_m2": -13.1, "asymmetry": 0.75}, "Pb2": {"Vzz_1e21_V_per_m2": 7.18, "asymmetry": 0.55}, "Fe1": {"Vzz_1e21_V_per_m2": 2.48, "asymmetry": 0.97}, "Fe2": {"Vzz_1e21_V_per_m2": 3.28, "asymmetry": 0.61}, "O1": {"Vzz_1e21_V_per_m2": 6.87, "asymmetry": 0.99, "isotope": "17O", "quadrupole_coupling_size_MHz": 4.25, "highest_NQR_line_MHz": 1.13}, "O2": {"Vzz_1e21_V_per_m2": -4.55, "asymmetry": 0.84, "isotope": "17O", "quadrupole_coupling_size_MHz": 2.81, "highest_NQR_line_MHz": 0.763}, "O3": {"Vzz_1e21_V_per_m2": 5.99, "asymmetry": 0.82, "isotope": "17O", "quadrupole_coupling_size_MHz": 3.71, "highest_NQR_line_MHz": 1.01}, "O4": {"Vzz_1e21_V_per_m2": 7.13, "asymmetry": 0.89, "isotope": "17O", "quadrupole_coupling_size_MHz": 4.42, "highest_NQR_line_MHz": 1.19}, "O5": {"Vzz_1e21_V_per_m2": -7.59, "asymmetry": 0.11, "isotope": "17O", "quadrupole_coupling_size_MHz": 4.7, "highest_NQR_line_MHz": 1.41}, "O6": {"Vzz_1e21_V_per_m2": -4.42, "asymmetry": 0.3, "isotope": "17O", "quadrupole_coupling_size_MHz": 2.74, "highest_NQR_line_MHz": 0.808}, "O7": {"Vzz_1e21_V_per_m2": -5.64, "asymmetry": 0.06, "isotope": "17O", "quadrupole_coupling_size_MHz": 3.49, "highest_NQR_line_MHz": 1.05}, "O8": {"Vzz_1e21_V_per_m2": -8.75, "asymmetry": 0.03, "isotope": "17O", "quadrupole_coupling_size_MHz": 5.42, "highest_NQR_line_MHz": 1.62}}}, "structure": {"cell": {"a": 3.179, "b": 11.171, "c": 9.483}, "sites": [["Na", "2a", 0, 0.0957, 0], ["Na", "2b", 0.5, 0.3946, 0.4869], ["Pb", "2a", 0, 0.1417, 0.6772], ["Pb", "2a", 0, 0.3499, 0.161], ["Fe", "2b", 0.5, 0.1387, 0.3258], ["Fe", "2b", 0.5, 0.3678, 0.81], ["O", "2a", 0, 0.0338, 0.2742], ["O", "2a", 0, 0.2559, 0.365], ["O", "2a", 0, 0.3347, 0.6704], ["O", "2a", 0, 0.4065, 0.9431], ["O", "2b", 0.5, 0.0872, 0.5313], ["O", "2b", 0.5, 0.1879, 0.8289], ["O", "2b", 0.5, 0.2176, 0.1296], ["O", "2b", 0.5, 0.4665, 0.2316]], "relaxed_in": "r²SCAN+U (U = 2.5 eV on Fe)", "starting_structure": "a guess, made by putting other elements into another crystal's structure, and relaxing or resizing it with learned potentials"}, "ground_state": {"method": "r²SCAN+U", "program": "dft", "energy_above_hull_meV_per_atom": 27, "magnetic_order": "antiferromagnetic"}, "notes_on_the_results": {"notes": ["Where the asymmetry is near 1, Vzz's sign and axis say little."]}, "run_times": {"this_property": ["r²SCAN+U single point with electric field gradients (56 atoms, 60 k-points, spin-polarised): 1.9 min on 16 vCPUs (Intel Xeon)."]}}